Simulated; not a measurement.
{"formula": "Ta5W4Mn", "space_group": "P4/mmm", "property": "optical response and colour of a metal", "method": {"name": "r²SCAN", "program": "dft", "known_error": "In our tests on 21 metals, its reflectance near 633 nm missed the measured one by 4 percentage points in the median, but by 19 to 28 in copper, TiN and AuAl₂, and in an earlier test by 38 in VN."}, "notes": ["The spectrum is that of independent particles, without local fields or spin–orbit coupling. The free electrons' damping isn't calculated, but taken as 0.1 eV. The transitions between bands are smeared by 0.1 eV, and their lifetimes, which would smooth peaks and dips, are left out.", "A reflectance is a flat surface's at normal incidence, and the colour is that of its mirror reflection in daylight. They and ε are means over polarisations. The film is free-standing and has that mean ε, and the sunlight is AM1.5G. The sphere is far smaller than the wavelength, and a value for a range is a mean over photon energy.", "The lowest plasmon is taken as the first energy at which ε₁ rises through zero with an ε₂ under 2, or under 5 if that zero is sharp. The strongest peak of energy loss can lie far higher. Over 8 eV ε₁ often grazes zero, so the plasmon can be many eV wide, and another zero could have counted. Its energy hasn't been tested against measurement."], "structure": {"cell": {"a": 3.192, "c": 16.004}, "sites": [["Ta", "1a", 0, 0, 0], ["Ta", "2g", 0, 0, 0.2039], ["Ta", "2g", 0, 0, 0.4066], ["W", "2h", 0.5, 0.5, 0.1016], ["W", "2h", 0.5, 0.5, 0.3048], ["Mn", "1d", 0.5, 0.5, 0.5]], "relaxed_in": "r²SCAN", "starting_structure": "a calculated one from the Alexandria database"}, "values": {"unscreened_plasma_energy_of_free_electrons_eV": 6.67, "least_unscreened_plasma_energy_over_polarisations_eV": 5.69, "polarisation_of_plasmon_and_onset": "across c", "lowest_plasmon_eV": 23.9, "interband_onset_eV": null, "reflectance_percent": {"450 nm": 50, "550 nm": 51, "633 nm": 53, "650 nm": 54}, "permittivity_at_633_nm": {"ε1": -1.3, "ε2": 18}, "interband_ε2": {"0.5 eV": 54, "0.75 eV": 27, "1 eV": 26, "1.25 eV": 37, "1.5 eV": 24, "2 eV": 17, "3 eV": 18, "5 eV": 21}, "plasmonic_quality_−ε1/ε2_at_633_nm": 0.07, "colour_CIELAB": {"L*": 77, "a*": 1, "b*": 1, "C*": 1}, "sunlight_absorbed_by_an_opaque_piece_percent": 36, "daylight_through_a_10_nm_film_percent": 24, "width_of_hyperbolic_range_eV": 0.0, "absorption_of_a_small_sphere_in_water_um2_per_um3": {"400 to 700 nm": 13, "700 to 1350 nm": 4.6}, "mean_interband_ε2_from_800_to_2500_nm": 32}, "ground_state": {"method": "r²SCAN", "program": "dft", "energy_above_hull_meV_per_atom": 30, "magnetic_order": "none"}, "notes_on_the_results": {"notes": ["The free electrons' plasma energy is 6.67 eV (7.1 across c and 5.7 along c). The plasmon is given for light polarised across c, where the crystal conducts best. That polarisation's ε₁ first rises through zero at 2.04 eV, but with an ε₂ of 19 that is too damped to count as a plasmon. The lowest zero that is sharp, or has little loss, is the plasmon at 23.90 eV.", "Up to 8 eV, the mean ε₂ of the transitions between bands has local peaks of 36 at 1.2 eV and 21 at 5.1 eV. For light polarised across c, the ε₂ of the transitions between bands is already over 1 at 0.3 eV, the lowest energy that is looked at, so no onset is given. A clear window, in which it stays under 1 just above the plasmon, is looked for only where the plasmon lies under 5 eV.", "Between 0.5 and 5 eV, a small sphere of it in water absorbs with its most prominent peak at 4.11 eV, where its cross-section for each volume is 29 μm² per μm³ and ε is 1.6 + 13i for the polarisation that absorbs most. The sphere's plasmon needs ε₁ near −3.5 and a small ε₂."]}, "run_times": {"this_property": ["r²SCAN single point with independent-particle optics (10 atoms, 392 k-points, 170 bands, k·p interpolation between the k-points): 3.4 min on 4 vCPUs (AMD EPYC)."]}}